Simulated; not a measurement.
{"formula": "MgHgZn2Se4", "space_group": "I-42m", "property": "piezoelectric response", "method": {"name": "r²SCAN+rVV10, from the Berry phases and stresses of strained cells, the Born charges and the vibrations at Γ, at 0 K, with the response to a field in r²SCAN", "program": "dft", "known_error": "In our tests of r²SCAN on three crystals like wurtzite, d₃₃ was 2 to 20% from the measured one, and a soft crystal's coefficients, or those whose electrons' and atoms' parts largely cancel, can be much further off."}, "notes": ["The coefficients are the independent ones of one domain, in Voigt's notation, with x along a and y in the plane of a and b. e is for a held strain, and d for a free crystal.", "The values leave out spin–orbit coupling.", "The remaining notes are on the crystal's structure and ground state.", "The gap in r²SCAN+rVV10 is typically 20 to 30% too narrow, by our tests.", "With spin–orbit coupling a gap in r²SCAN+rVV10 is usually too narrow, so it needn't be nearer the real one than the gap without."], "caution": "Some of these results are doubtful; see the notes after them.", "structure": {"cell": {"a": 5.789, "c": 11.845}, "sites": [["Mg", "2a", 0, 0, 0], ["Hg", "2b", 0, 0, 0.5], ["Zn", "4d", 0, 0.5, 0.25], ["Se", "8i", 0.2421, 0.2421, 0.1352]], "relaxed_in": "r²SCAN+rVV10", "starting_structure": "a calculated one from the Alexandria database"}, "values": {"largest_longitudinal_e_C_per_m2": 0.24, "largest_longitudinal_d_pC_per_N": 4.2, "largest_shear_d_pC_per_N": 8.7, "size_of_hydrostatic_d_pC_per_N": 0.0, "largest_longitudinal_g_mV_m_per_N": 43.4, "largest_thickness_coupling_k2_percent": 0.6, "largest_shear_thickness_coupling_k2_percent": 2.2, "largest_clamped_film_e31f_C_per_m2": 0.26, "largest_harvesting_figure_GPa": 0.7, "e_C_per_m2": {"e14": 0.24, "e36": 0.13}, "d_pC_per_N": {"d14": 8.7, "d36": 4.3}, "elastic_constants_GPa": {"C11": 73.7, "C12": 50.7, "C13": 51.4, "C33": 80.4, "C44": 28.0, "C66": 30.7}}, "ground_state": {"method": "r²SCAN+rVV10", "program": "dft", "energy_above_hull_meV_per_atom": 29, "magnetic_order": "none"}, "notes_on_the_results": {"notes": ["The longitudinal e is largest in size along (x, y, z) = (0.58, 0.58, 0.58), at +0.24 C/m². Of that, −0.78 comes from the electrons with the atoms held, and +1.02 from the atoms' shifts.", "A plate's most nearly longitudinal thickness vibration has a coupling k² of up to 0.6%, with the plate's normal along (x, y, z) = (0.58, 0.58, 0.57). Along it, the static permittivity with the cell held is 10.7, and the stiffness against stretching is 98 GPa. A shear thickness vibration's k² is up to 2.2%, with the normal along the lattice's [110]. Its motion is along (x, y, z) = (0.00, 0.00, 1.00), with an e of 0.24 C/m² in size and a stiffness at zero field of 28.0 GPa. The static permittivity along that normal is 10.7.", "In a film that its substrate holds in the plane, the transverse coefficient e₃₁,f, which is the charge on its faces for a stretch in the plane, is up to 0.26 C/m² in size, with the film's normal along (x, y, z) = (0.57, 0.57, 0.59). With that normal, e₃₁,f is −0.26 C/m² for a stretch along (x, y, z) = (−0.42, −0.42, 0.81), against −0.18 for one across that. Of the −0.26, +0.72 comes from the electrons with the atoms held, and −0.98 from the atoms' shifts. The harvesting figure e₃₁,f²/ε is up to 0.7 GPa, with the normal along (x, y, z) = (0.57, 0.57, 0.59), where the film's relative permittivity is 10.8.", "In size, the largest longitudinal d is 4.2 pC/N, along (x, y, z) = (0.58, 0.58, 0.58). The largest voltage coefficient g of a plate with electrodes on its faces, which is d over the free crystal's permittivity, both along its normal, is 43.4 mV m/N, along (x, y, z) = (0.58, 0.58, 0.58). The largest shear coefficient of any cut is 8.7 pC/N in size, with the field along a, and the shear in the plane normal to the field. The crystal isn't polar, so an equal pressure on all sides gives no polarisation.", "The electrons' and the atoms' parts largely cancel, so e and the figures that follow from it are rough."]}, "run_times": {"this_property": ["r²SCAN+rVV10 finite-difference Γ-point phonons with their ground state (8 atoms, 147 k-points): 79 s on 16 vCPUs (AMD EPYC).", "r²SCAN DFPT permittivity and Born charges with their ground state (8 atoms, 147 k-points, further k-points of its own for the field's response): 34 s on 16 vCPUs (AMD EPYC).", "r²SCAN+rVV10 single point with Berry-phase polarisation, 5 runs (8 atoms, 6×6×6 k-mesh): 51 to 81 s each on 4 vCPUs (AMD EPYC), summing to 5.5 min.", "Together these used 52 vCPU-minutes."]}}